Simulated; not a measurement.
{"formula": "TiMoIr6", "space_group": "P-6m2", "property": "optical response and colour of a metal", "method": {"name": "r²SCAN", "program": "dft", "known_error": "In our tests on 21 metals, its reflectance near 633 nm missed the measured one by 4 percentage points in the median, but by 19 to 28 in copper, TiN and AuAl₂, and in an earlier test by 38 in VN."}, "notes": ["The spectrum is that of independent particles, without local fields or spin–orbit coupling. The free electrons' damping isn't calculated, but taken as 0.1 eV. The transitions between bands are smeared by 0.1 eV, and their lifetimes, which would smooth peaks and dips, are left out.", "A reflectance is a flat surface's at normal incidence, and the colour is that of its mirror reflection in daylight. They and ε are means over polarisations. The film is free-standing and has that mean ε, and the sunlight is AM1.5G. The sphere is far smaller than the wavelength, and a value for a range is a mean over photon energy.", "The lowest plasmon is taken as the first energy at which ε₁ rises through zero with an ε₂ under 2, or under 5 if that zero is sharp."], "values": {"unscreened_plasma_energy_of_free_electrons_eV": 4.88, "least_unscreened_plasma_energy_over_polarisations_eV": 4.63, "polarisation_of_plasmon_and_onset": "along c", "lowest_plasmon_eV": null, "interband_onset_eV": null, "reflectance_percent": {"450 nm": 65, "550 nm": 62, "633 nm": 60, "650 nm": 60}, "permittivity_at_633_nm": {"ε1": 21, "ε2": 42}, "interband_ε2": {"0.5 eV": 46, "0.75 eV": 42, "1 eV": 37, "1.25 eV": 34, "1.5 eV": 36, "2 eV": 43, "3 eV": 36, "5 eV": 12}, "colour_CIELAB": {"L*": 83, "a*": -1, "b*": -2, "C*": 2}, "sunlight_absorbed_by_an_opaque_piece_percent": 38, "daylight_through_a_10_nm_film_percent": 8, "width_of_hyperbolic_range_eV": 0.0, "absorption_of_a_small_sphere_in_water_um2_per_um3": {"400 to 700 nm": 5.8, "700 to 1350 nm": 2.9}, "mean_interband_ε2_from_800_to_2500_nm": 38}, "structure": {"cell": {"a": 5.486, "c": 4.397}, "sites": [["Ti", "1a", 0, 0, 0], ["Mo", "1d", "1/3", "2/3", 0.5], ["Ir", "3j", 0.5, 0.5, 0], ["Ir", "3k", 0.831, 0.169, 0.5]], "relaxed_in": "r²SCAN", "starting_structure": "a guess, made by putting other elements into another crystal's structure, and relaxing or resizing it with learned potentials"}, "ground_state": {"method": "r²SCAN", "program": "dft", "energy_above_hull_meV_per_atom": 0, "magnetic_order": "none"}, "notes_on_the_results": {"notes": ["The free electrons' plasma energy is 4.88 eV (4.6 across c and 5.4 along c). The plasmon is given for light polarised along c, where the crystal conducts best. That polarisation's ε₁ first rises through zero at 0.91 eV, but with an ε₂ of 28 that is too damped to count as a plasmon. That polarisation has no plasmon up to 24 eV.", "Up to 8 eV, the mean ε₂ of the transitions between bands has a local peak of 46 at 2.4 eV. For light polarised along c, the ε₂ of the transitions between bands is already over 1 at 0.3 eV, the lowest energy that is looked at, so no onset is given.", "At 633 nm, depending on the polarisation, it reflects 58% across c and 66% along c, a contrast of 8 points.", "The absorption of a small sphere of it in water has no strong, clear peak between 0.5 and 5 eV, but rises to 36 μm² per μm³ by 5 eV. The sphere's plasmon needs ε₁ near −3.5 and a small ε₂.", "From 2.37 eV to 2.86 eV, ε₁ is negative for one polarisation and positive for another, and that is the widest of several such stretches. But to count as hyperbolic it has to be larger in size than ε₂ in both, and no such range is 0.05 eV wide. Within that stretch it comes nearest at 2.55 eV, where ε is 8.1 + 43i across c and −8.3 + 47i along c."]}, "run_times": {"this_property": ["r²SCAN single point with independent-particle optics (8 atoms, 640 k-points, 141 bands, k·p interpolation between the k-points): 1.8 min on 4 vCPUs (AMD EPYC)."]}}